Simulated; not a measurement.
{"title": "Mo dissolved in WSi₂", "series": ["Guests in WSi₂, between the sites", "Guests in WSi₂, on the Si site", "Guests in WSi₂, on the W site", "Mo in silicides, between the sites", "Mo in silicides, on a metal's site", "Mo in silicides, on a non-metal's site"], "method": "Plane-wave PAW DFT in our DFT code, in a neutral periodic cell of the ideal crystal, of fixed size, at 0 K, with no zero-point energy or spin–orbit coupling. The learned potential PET-OMat-S 1.0 proposed starting structures, and gives none of the values. r²SCAN relaxed them with quicker settings: a 2×2×2 k-mesh, a smearing of 0.2 eV, coarser grids, larger cores for a host's late metals, and plane waves that fade out around 390 eV. r²SCAN's energies are single points at those structures, on a 5×5×5 mesh (interpolated from a coarser one) with that cutoff at 450 eV and a search for lower electronic and magnetic states, and are extrapolated from a smearing of 0.1 eV to none. PBEsol, RPBE and optB86b-vdW gave single points on the coarse mesh, with spin only where r²SCAN has moments and with those structures stretched to each one's own lattice, and take r²SCAN's correction for the mesh.", "definitions": "A solution energy is that of putting one guest atom in the crystal, and is positive where that costs energy. The guest comes from body-centred cubic Mo. A removed host atom goes to a reservoir at either of two limits. Each is where the host meets that pure element (body-centred cubic W; diamond-cubic Si) or, if that comes first, where the other element's vacancies cost nothing. Each method has its own limits, which are named as in r²SCAN. These are outer bounds, which ignore antisites, the host's other compounds and any that the guest would form. A relaxation volume is by how much the defect would swell the crystal at a fixed shape (which the bulk modulus also assumes), from the cell's pressure. The strain energy is roughly what that swelling would take off the solution energy, and hasn't been taken off. A route's highest saddle includes the making of any vacancy, and so is its activation energy in equilibrium, along its easiest direction. Routes and sites that aren't listed aren't compared, and may be lower.", "known_errors": "These solution energies haven't been checked against measurements. Interstitials' barriers in compounds haven't been checked against measurements. In compounds, activation energies were on average 51% off the measured ones, and 9 of 10 were too high. That misses our mark for the values. In tests, a final mesh 1.6 times as dense moved 9 solution energies by 0.03 eV on average (0.9% of their size, and 0.06 eV at most). Cells of twice the size moved 15 solution energies by 0.05 eV on average (1.4% of their size, and 0.19 eV at most). VASP in our DFT code's place moved 9 solution energies by 0.01 eV on average (0.3% of their size, and 0.03 eV at most).", "doubts": ["Some of these results are doubtful; see the notes after them."], "host": {"name": "WSi₂", "structure": "tetragonal MoSi₂ type", "space_group": "I4/mmm (139)", "r²SCAN lattice constants, Å": [3.212, 3.212, 7.804], "r²SCAN bulk modulus, GPa": 234, "supercell": "192 sites, at least 15.03 Å from their images", "formation energy, eV per atom": {"r²SCAN": -0.31, "PBEsol": -0.45, "RPBE": -0.3, "optB86b-vdW": -0.31}, "r²SCAN mean Bader charges, e": {"W": 0.09, "Si": -0.05}, "r²SCAN chemical potentials, in eV from the pure elements'": {"W-rich": {"W": 0.0, "Si": -0.47}, "Si-rich": {"W": -0.93, "Si": 0.0}}}, "sites": {"on the W site": {"solution energy, eV": {"against pure W": {"r²SCAN": -0.49, "PBEsol": -0.48, "RPBE": -0.48, "optB86b-vdW": -0.47}, "W-rich": {"r²SCAN": -0.49, "PBEsol": -0.48, "RPBE": -0.48, "optB86b-vdW": -0.47}, "Si-rich": {"r²SCAN": -1.42, "PBEsol": -1.81, "RPBE": -1.39, "optB86b-vdW": -1.39}}, "agreement": "r²SCAN, PBEsol, RPBE and optB86b-vdW put its value against pure W from -0.49 to -0.47 eV, a spread of 4% of r²SCAN's value.", "in r²SCAN": {"guest's nearest atoms' distances, Å": {"Si": [2.61, 2.61, 2.61, 2.61, 2.61, 2.61, 2.61, 2.61, 2.61, 2.61], "W": [3.21, 3.21, 3.21, 3.21]}, "guest's Bader charge, e": 0.18, "guest's Bader volume, Å³": 14.2, "guest's moment, μB": 0.0, "relaxation volume, Å³": -0.1, "those distances in the perfect crystal, Å": {"Si": [2.61, 2.61, 2.61, 2.61, 2.61, 2.61, 2.61, 2.61, 2.61, 2.61], "W": [3.21, 3.21, 3.21, 3.21]}, "guest's distance from the site, Å": 0.0, "largest move of a host atom, Å": 0.0, "strain energy of the fixed cell, eV": 0.0, "atoms around the guest (x y z from it, Å)": "Si -1.60 -1.60 1.29; Si 1.60 -1.60 -1.29; Si 1.60 1.60 -1.29; Si 1.60 -1.60 1.29; Si -1.60 1.60 -1.29; Si -1.60 -1.60 -1.29; Si 1.60 1.60 1.29; Si -1.60 1.60 1.29; Si 0.00 0.00 -2.61; Si 0.00 0.00 2.61; W 0.00 -3.21 0.00; W -3.21 0.00 0.00; W 3.21 0.00 0.00; W 0.00 3.21 0.00"}}, "on the Si site": {"solution energy, eV": {"against pure Si": {"r²SCAN": 3.63, "PBEsol": 3.8, "RPBE": 3.41, "optB86b-vdW": 3.49}, "W-rich": {"r²SCAN": 3.16, "PBEsol": 3.13, "RPBE": 2.96, "optB86b-vdW": 3.03}, "Si-rich": {"r²SCAN": 3.63, "PBEsol": 3.8, "RPBE": 3.41, "optB86b-vdW": 3.49}}, "agreement": "r²SCAN, PBEsol, RPBE and optB86b-vdW put its value against pure Si from 3.41 to 3.80 eV, a spread of 11% of r²SCAN's value.", "in r²SCAN": {"guest's nearest atoms' distances, Å": {"W": [2.58, 2.67, 2.67, 2.68, 2.68], "Si": [2.64, 2.65, 2.65, 2.65, 2.65, 3.19, 3.19, 3.19, 3.2]}, "guest's Bader charge, e": 0.44, "guest's Bader volume, Å³": 13.4, "guest's moment, μB": 0.82, "relaxation volume, Å³": 7.4, "those distances in the perfect crystal, Å": {"Si": [2.58, 2.63, 2.63, 2.63, 2.63, 3.21, 3.21, 3.21, 3.21], "W": [2.61, 2.61, 2.61, 2.61, 2.61]}, "guest's distance from the site, Å": 0.05, "largest move of a host atom, Å": 0.05, "strain energy of the fixed cell, eV": 0.02, "atoms around the guest (x y z from it, Å)": "W 0.00 0.01 -2.58; Si 0.00 0.00 2.64; Si 1.64 -1.63 -1.30; Si -1.64 -1.63 -1.30; Si 1.63 1.64 -1.30; Si -1.63 1.64 -1.30; W -1.63 -1.62 1.36; W 1.63 -1.62 1.36; W -1.63 1.63 1.36; W 1.63 1.63 1.36; Si 0.00 -3.19 0.05; Si 3.19 0.01 0.05; Si -3.19 0.01 0.05; Si 0.00 3.20 0.05"}}, "added, as an interstitial": {"solution energy, eV": {"r²SCAN": 8.2, "PBEsol": 8.11, "RPBE": 7.64, "optB86b-vdW": 7.7}, "agreement": "r²SCAN, PBEsol, RPBE and optB86b-vdW put it from 7.64 to 8.20 eV, a spread of 7% of r²SCAN's value.", "in r²SCAN": {"form": "The guest lies off the sites, 0.96 Å from the nearest. Empty or shared site: Si (1.0 Å from the guest). An atom of Si (2.3 Å from the guest) lies off the sites, 2.18 Å from an atom of Si.", "guest's nearest atoms' distances, Å": {"Si": [2.35, 2.35, 2.35, 2.39, 2.76], "W": [2.49, 2.49, 2.83]}, "guest's moment, μB": 0.0, "relaxation volume, Å³": 27.7, "atoms around the guest (x y z from it, Å)": "Si 0.00 -2.30 0.50; Si 1.84 0.65 1.31; Si -1.84 0.65 1.31; Si 0.00 2.39 -0.17; W 1.84 0.75 -1.50; W -1.84 0.75 -1.50; Si 0.00 -0.89 -2.61; W 0.00 -1.03 2.63; W 0.00 2.18 2.46; W 1.64 -2.55 -1.34; W -1.64 -2.55 -1.34; Si -3.28 -0.93 -0.12; Si 3.28 -0.93 -0.12", "strain energy of the fixed cell, eV": 0.22}}}, "compared": {"W-rich": {"lowest of these sites": {"r²SCAN": "W site", "PBEsol": "W site", "RPBE": "W site", "optB86b-vdW": "W site"}, "each route's highest saddle over the guest on its lowest site, eV": {"as an interstitial": {"r²SCAN": 10.19, "PBEsol": 9.91, "RPBE": 9.51, "optB86b-vdW": 9.54}, "by W vacancies": {"r²SCAN": 10.42, "PBEsol": 10.13, "RPBE": 9.42, "optB86b-vdW": 9.57}}, "lowest of these routes": {"r²SCAN": "as an interstitial", "PBEsol": "as an interstitial", "RPBE": "by W vacancies", "optB86b-vdW": "as an interstitial"}}, "Si-rich": {"lowest of these sites": {"r²SCAN": "W site", "PBEsol": "W site", "RPBE": "W site", "optB86b-vdW": "W site"}, "each route's highest saddle over the guest on its lowest site, eV": {"as an interstitial": {"r²SCAN": 11.13, "PBEsol": 11.25, "RPBE": 10.41, "optB86b-vdW": 10.46}, "by W vacancies": {"r²SCAN": 9.49, "PBEsol": 8.79, "RPBE": 8.51, "optB86b-vdW": 8.65}}, "lowest of these routes": {"r²SCAN": "by W vacancies", "PBEsol": "by W vacancies", "RPBE": "by W vacancies", "optB86b-vdW": "by W vacancies"}}}, "notes_on_the_results": {"doubts": ["The route as an interstitial has doubts, which its own record lists.", "The route by W vacancies has doubts, which its own record lists."]}, "run_times": ["r²SCAN relaxation of the perfect supercell, in our DFT code (192 atoms): 130 s on 16 vCPUs (AMD EPYC).", "r²SCAN single points at the full cutoff, on the fine mesh with a search for lower electronic states, and on the coarse mesh, in our DFT code, 7 runs (192 to 193 atoms): 738 to 3,414 s each on 32 vCPUs (AMD EPYC, AMD EPYC 9755, Intel Xeon).", "single points in PBEsol, RPBE, optB86b-vdW, in our DFT code, 4 runs (192 to 193 atoms): 273 to 2,612 s each on 8 vCPUs (AMD EPYC, Intel Xeon).", "relaxations of a reference crystal or molecule in each functional, in our DFT code, 8 runs (1 to 8 atoms): 5 to 49 s each on 8 vCPUs (AMD EPYC).", "a search for single sites' forms with the learned potential PET-OMat-S 1.0, which only proposes structures, 2 runs (192 atoms): 53 to 129 s each on 4 vCPUs (AMD EPYC, Intel Xeon).", "r²SCAN relaxations of one site, in our DFT code, 2 runs (192 atoms): 434 to 647 s each on 8 vCPUs (AMD EPYC).", "a search for forms and paths with the learned potential PET-OMat-S 1.0, which only proposes structures, 2 runs (193 atoms): 1,609 to 1,781 s each on 8 vCPUs (AMD EPYC).", "a stretch of the search for the lowest path, which is many r²SCAN relaxations and elastic bands, in our DFT code, 9 runs (193 atoms): 3 to 18,457 s each on 16 vCPUs (AMD EPYC, Intel Xeon)."]}